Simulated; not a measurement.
{"formula": "ZnSnSbP", "space_group": "Cc", "property": "surface energy and band edges", "of": {"face": "(1 1 -1)", "terminations": ["Zn, with P at 0.42 Å beneath it as cut", "Sb, with Sn at 0.84 Å and Sb at 1.49 Å beneath it as cut"]}, "method": {"name": "r²SCAN+rVV10 on a slab", "program": "dft"}, "notes": ["The cut breaks 7.6 Zn–Sb (2.63 to 2.64 Å) and 2.5 Sn–P (2.55 Å) bonds per nm², for the two new faces together.", "The slab's two sides differ, so its energy and stress are their means, and any pair of numbers is in the order of the terminations.", "The slab is bare and stoichiometric. A learned potential (PET-OMat) chose its cut.", "The values leave out spin–orbit coupling.", "The remaining notes are on the crystal's structure and ground state.", "Without spin–orbit coupling, a narrow gap in r²SCAN+rVV10 of a compound of Sb, Te, Hg or Tl can be too wide as well as too narrow."], "caution": "Some of these results are doubtful; see the notes after them.", "values": {"mean_surface_energy_J_per_m2": null, "ionisation_energy_eV": null, "electron_affinity_eV": null}, "structure": {"cell": {"a": 8.429, "b": 8.431, "c": 7.268, "beta": 125.34}, "sites": [["Zn", "4a", 0, 0.1494, 0], ["Sn", "4a", 0.0378, 0.3886, 0.5008], ["Sb", "4a", 0.1316, 0.1097, 0.7513], ["P", "4a", 0.1564, 0.3652, 0.2499]], "relaxed_in": "r²SCAN+rVV10", "starting_structure": "a calculated one from the Open Quantum Materials Database", "slab": {"atoms": 32, "thickness_A": 21.3, "surface_cell": {"a": 5.96, "b": 7.27, "gamma": 114.1}}}, "ground_state": {"method": "r²SCAN+rVV10", "program": "dft", "energy_above_hull_meV_per_atom": 24, "magnetic_order": "none"}, "notes_on_the_results": {"notes": ["As cut, the slab seems to have an electric field inside, from a polar cut or from charge that passes between its sides, and it wasn't relaxed. Another termination of this face needn't have one. Such a field tilts a slab's levels, and makes its energy depend on its thickness. So its figures are unreliable, and none is given as a value."], "on_the_method": {"known_error": "None applies, since it gives no value."}}, "run_times": {"this_property": ["The learned potential PET-OMat, first guess at the structure, which DFT may not use (8 atoms): 9 s on 4 vCPUs (Intel Xeon).", "The learned potential PET-OMat, screening and relaxations of candidate slabs, 5 runs (at most 128 atoms): from 41 s (1 face) to 5.3 min (14 faces) on 16 vCPUs (AMD EPYC), summing to 9.4 min.", "r²SCAN+rVV10 single point, 20 runs: from 23 s (24 atoms, 12 k-points, cell with vacuum) to 5.5 min (64 atoms, 50 k-points, cell with vacuum) on 16 vCPUs, summing to 33 min.", "r²SCAN+rVV10 single point, 15 runs: from 18 s (8 atoms, 140 k-points) to 4.0 min (48 atoms, 15 k-points, cell with vacuum) on 4 vCPUs, summing to 18 min.", "r²SCAN+rVV10 single point, 5 runs (cell with vacuum): from 4 s (48 atoms, 12 k-points) to 12 s (64 atoms, 50 k-points) on one H100 GPU, summing to 33 s.", "r²SCAN+rVV10 relaxation in a fixed cell (24 atoms, 16 k-points, cell with vacuum, 6 steps): 3.1 min on 4 vCPUs (Intel Xeon 6975P-C).", "r²SCAN+rVV10 relaxation in a fixed cell, 7 runs (cell with vacuum): from 19 s (24 atoms, 16 k-points, 5 steps) to 98 s (64 atoms, 8 k-points, 6 steps) on 16 vCPUs, summing to 7.2 min.", "r²SCAN+rVV10 relaxation in a fixed cell, 3 runs (8 k-points, cell with vacuum): from 6 s (48 atoms, 6 steps) to 7 s (64 atoms, 7 steps) on one H100 GPU, summing to 20 s.", "HSE06 single point with band energies (8 atoms, 75 k-points, bands at 4 k-points): 28 s on 16 vCPUs (AMD EPYC).", "r²SCAN+rVV10 single point with band energies, 2 runs (8 atoms, bands at 1 k-point): 12 s (75 k-points) and 14 s (100 k-points) on 4 vCPUs (Intel Xeon).", "r²SCAN+rVV10 single point with band energies, 4 runs (cell with vacuum): from 76 s (40 atoms, 16 k-points, bands at 20 k-points) to 4.9 min (64 atoms, 15 k-points, bands at 22 k-points) on 16 vCPUs (Intel Xeon), summing to 11 min.", "HSE06 single point, 5 runs (cell with vacuum): from 98 s (24 atoms, 12 k-points) to 5.2 min (48 atoms, 6 k-points) on 16 vCPUs (Intel Xeon), summing to 16 min.", "Together these used 22 vCPU-hours and 52 s of an H100.", "These runs were for 8 cuts of its faces together."]}}